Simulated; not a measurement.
{"formula": "AgRhF6", "space_group": "Fm-3m", "property": "band gap and magnetic moments under pressure", "method": {"name": "r²SCAN, from cells of slightly less and more volume with the shape and atoms relaxed, at 0 K", "program": "dft", "known_error": "In our tests of r²SCAN on nine mostly stiff crystals without moments, the gap's dE/d ln V was on average 1.0 eV from the measured one and its dE/dP 7 meV per GPa, though a soft crystal's error per GPa can be many times that, and those tests say nothing of a magnet's slopes."}, "notes": ["The remaining notes are on the crystal's structure and ground state.", "r²SCAN can choose the wrong magnetic order, or give one to a crystal that really has none."], "caution": "Some of these results are doubtful; see the notes after them.", "structure": {"cell": {"a": 8.369}, "sites": [["Ag", "4a", 0, 0, 0], ["Rh", "4b", 0.5, 0.5, 0.5], ["F", "24e", 0.2746, 0, 0]], "relaxed_in": "r²SCAN", "starting_structure": "a calculated one from the Open Quantum Materials Database"}, "values": {"gap_slope_with_pressure_meV_per_GPa": null, "gap_slope_with_log_volume_eV": null, "least_direct_gap_slope_with_log_volume_eV": null, "log_moment_slope_with_log_volume": 0.13, "hydrostatic_bulk_modulus_GPa": 39.1}, "ground_state": {"method": "r²SCAN", "program": "dft", "energy_above_hull_meV_per_atom": 63, "band_gap_eV": 0.07, "magnetic_order": "ferromagnetic", "kind_of_order_is_decided_in_this_method": false}, "notes_on_the_results": {"notes": ["With 1% less and more volume (steps of 0.01 in ln V), and the shape and atoms relaxed, in the same magnetic order, the pressure changes by +0.40 and −0.38 GPa, which is a bulk modulus of 39.1 GPa.", "The r²SCAN gap falls under 0.05 eV, which counts as none, when squeezed, so no slope is given. From the squeezed cell to the stretched one, the conduction bands begin 0.033, 0.065 and 0.099 eV above the top of the valence bands.", "The integral of the spin density's size, which is 0.26 μB per atom, changes by −0.14% when squeezed and by +0.11% when stretched, so d ln m/d ln V is 0.13. The net moment doesn't change.", "Its elastic constants didn't settle whether the structure is mechanically stable, and these results are for it with its symmetry kept.", "The remaining notes are on the crystal's structure and ground state.", "The crystal lies 63 meV per atom above another structure of this formula, one from Alexandria in space group R-3.", "The magnetic order is undecided, since the lowest states are too close to rank with confidence.", "A distortion to a lower symmetry strains the crystal by up to 1.5%, which is averaged out in the structure that is given.", "Without a U, the gap in r²SCAN of a compound with moments on an open d shell can be several times too narrow.", "The ground state leaves out spin–orbit coupling, which is strong on Rh, and can change or remove the moments, and with them the order and any gap."]}, "run_times": {"this_property": ["r²SCAN relaxation in a fixed cell, 7 runs (8 atoms, 7×7×7 k-mesh, spin-polarised): from 9 s to 17 s (both of those: 4 steps) on 16 vCPUs, summing to 81 s.", "r²SCAN single point with band energies, 3 runs (8 atoms, 7×7×7 k-mesh, bands at 103 k-points, spin-polarised): 9 to 12 s each on 16 vCPUs (Intel Xeon), summing to 31 s.", "Together these used 30 vCPU-minutes."]}}